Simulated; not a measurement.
{"formula": "NbC", "space_group": "Fm-3m", "property": "the elastic constants, and the bulk, shear and Young's moduli", "method": {"name": "small strains, starting from the crystal as relaxed in LDA", "program": "our DFT code", "run_in": "LDA", "as_run": ["Our DFT code strained the relaxed crystal, in LDA."], "in_general": "The cell is strained slightly along each independent direction, its atoms are relaxed, and the elastic constants are read from the stresses, in the ground state's own method and magnetic order. The moduli are Hill's means for a dense polycrystal at 0 K. They say how a perfect crystal gives at first, and nothing of when it yields or breaks. Our DFT code, VASP or ABINIT gives the forces and stresses, and our own scripts fit the constants to them. Outside our DFT code they also relax the atoms, and they correct VASP's stress for its cutoff."}, "notes": ["Our DFT code strained the relaxed crystal, in LDA."], "values": {"bulk_modulus_in_GPa": 335, "shear_modulus_in_GPa": 225, "Young's_modulus_in_GPa": 551}, "structure": {"cell": {"a": 4.427}, "sites": [["Nb", "4a", 0, 0, 0], ["C", "4b", 0.5, 0.5, 0.5]], "relaxed_in": "LDA", "starting_structure": "a measured one from the Crystallography Open Database"}, "notes_on_the_results": {"notes": ["Elastic constants in GPa (atoms relaxed under strains of about 2%): C₁₁ = 749, C₁₂ = 128, C₄₄ = 181.", "A polycrystal, by Hill's mean: bulk modulus 335 GPa, shear modulus 225 GPa, Young's modulus 551 GPa, Poisson's ratio 0.23."]}, "run_times": {"this_calculation": ["Our DFT code, LDA relaxation in a fixed cell for the elastic constants, 2 runs (2 atoms, 26×26×26 k-mesh, 1 step): 3 to 12 s each on 16 vCPUs."]}}